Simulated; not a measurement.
{"formula": "SrGaSi", "space_group": "P-6m2", "property": "orbital make-up of the electronic states", "method": {"name": "r²SCAN, with Löwdin's projections of the states", "program": "our DFT code", "known_error": "In our tests on 61 crystals, our DFT code and VASP agreed within 0.05 eV on a centre and 1 point on a share nine times in ten, but another choice of orbitals often changes a share by 10 to 60% of itself, and typically moves a centre by 0.1 eV, or by 0.3 for an early metal's d and 0.7 for a metal's p."}, "notes": ["Our DFT code projects the states on free atoms' orbitals, made orthogonal by Löwdin's method, and our own script averages over energy, so counts and shares are approximate.", "A shell's centre is the mean energy of the middle 80% of its filled states, over all its element's atoms, and its marks are the means around their 10% and 90% points. Its count includes its share of the bonds, so a formally empty shell has one too.", "Energies are from the Fermi level, and states are counted down to −17 eV. A shell may have gaps between its marks, so its centre is a mean and needn't be a level. Weight in a distant band can pull a mark far out, and the centre too.", "Densities of states are of both spins, and are converged to about 5%, except beside narrow peaks and in dips. Those at the Fermi level are averaged over about 0.1 eV, so beside a steep edge they take in its tail.", "The rest of the states lies in shells that aren't named, such as most elements' outer s, or in no orbital, as between the atoms. Most metals' empty p shells aren't projected on, so their neighbours' counts and shares take in part of that weight.", "The empty d shell of Sr is projected on for the shares, and not for the counts.", "The d shell of Sr is wide enough to take in part of the neighbours' states, so its weight at the Fermi level can be too high."], "values": {"filled_shells": {"Ga 4s": {"electrons_per_atom": 1.1, "centre_eV": -7.75, "lower_mark_eV": -10.3, "upper_mark_eV": -4.1}, "Ga 4p": {"electrons_per_atom": 2.7, "centre_eV": -3.32, "lower_mark_eV": -8.5, "upper_mark_eV": -0.6}, "Si 3p": {"electrons_per_atom": 3.3, "centre_eV": -3.21, "lower_mark_eV": -7.0, "upper_mark_eV": -1.4}}, "states_at_the_fermi_level_per_eV_per_atom": 0.32, "mean_states_per_eV_per_atom_in_ranges_from_the_fermi_level": {"−1.5 to 0 eV": 0.24, "−0.3 to 0 eV": 0.33, "0 to 0.3 eV": 0.35, "0 to 1.5 eV": 0.41}, "shares_at_the_fermi_level_percent": {"Sr 4d": 51, "Ga 4p": 24, "Si 3p": 17, "Ga 4s": 3, "the rest": 6}, "states_at_the_fermi_level_per_eV_per_atom_of_its_element": {"Sr 4d": 0.49, "Ga 4s": 0.025, "Ga 4p": 0.23, "Si 3p": 0.16}}, "structure": {"cell": {"a": 4.18, "c": 4.73}, "sites": [["Sr", "1a", 0, 0, 0], ["Ga", "1d", "1/3", "2/3", 0.5], ["Si", "1f", "2/3", "1/3", 0.5]], "relaxed_in": "r²SCAN", "starting_structure": "a calculated one from the Materials Project"}, "ground_state": {"method": "r²SCAN", "program": "our DFT code", "energy_above_hull_meV_per_atom": 0, "magnetic_order": "none"}, "notes_on_the_results": {"notes": ["Within 1.5 eV of the Fermi level the density of states, per eV and atom and averaged over about 0.1 eV, is highest (0.54) at the upper end of that range. Within 1.5 eV of the Fermi level it is lowest (0.12) at −1.30 eV."]}, "run_times": {"this_property": ["Our DFT code, r²SCAN single point with density of states, 2 runs (3 atoms, 800 k-points, 4,536-point k-mesh for the density of states): 22 to 23 s each on 4 vCPUs (AMD EPYC).", "Of these, the runs added for the analysis of the shells (methods run: r²SCAN) used 88 vCPU-seconds.", "Of these, the runs added for the analysis of the Fermi level (methods run: r²SCAN) used 92 vCPU-seconds.", "A calculation may also rest on runs that weren't added for it."]}}